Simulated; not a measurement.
{"formula": "Sr2RuO5", "space_group": "Pnma", "property": "lattice thermal conductivity", "of": {"temperature_K": 300}, "method": {"name": "harmonic phonons by finite displacements in r²SCAN", "program": "Our DFT code for the forces and phonopy 4.13 for the interpolation, with our own scripts for the force constants and sums", "known_error": "In our tests of r²SCAN, 11 of 136 crystals with a measured structure had an imaginary mode, and in 7 crystals whose lowest mode was at 20i to 73i cm⁻¹, VASP's lay within 9 cm⁻¹ of it."}, "notes": ["Its magnetic state has less symmetry than its space group, as has any distortion that comes with it, which can split modes, and where it makes two kinds of one named point, the softer is listed.", "The remaining notes are on the crystal's structure and ground state.", "r²SCAN can choose the wrong magnetic order, or give one to a crystal that really has none."], "caution": "Some of these results are doubtful; see the notes after them.", "structure": {"cell": {"a": 7.058, "b": 5.542, "c": 10.857}, "sites": [["Sr", "4c", 0.0351, 0.25, 0.2062], ["Sr", "4c", 0.3136, 0.25, 0.9167], ["Ru", "4c", 0.3091, 0.25, 0.5638], ["O", "4a", 0, 0, 0], ["O", "4c", 0.2266, 0.25, 0.3971], ["O", "4c", 0.4657, 0.25, 0.6987], ["O", "8d", 0.1504, 0.0056, 0.6144]], "relaxed_in": "r²SCAN", "starting_structure": "a calculated one from the Alexandria database"}, "values": {"conductivity_W_per_m_K": null}, "ground_state": {"method": "r²SCAN", "program": "our DFT code", "energy_above_hull_meV_per_atom": 14, "magnetic_order": "antiferromagnetic"}, "notes_on_the_results": {"notes": ["No conductivity was calculated, since the Boltzmann equation needs every phonon to be real.", "With so small a gap the electrons are smeared by 0.15 eV, as a metal's are, which can put some of them across it.", "There are imaginary modes at 8 of the 8 wavevectors that were calculated. The lowest calculated mode is 164i cm⁻¹ at Γ. It has 77% of its kinetic energy on O and 18% on Ru, and moves the atoms mostly along b. O moves furthest. So the crystal would distort at 0 K, unless zero-point motion prevents it. Heat can make such a structure stable, which harmonic phonons can't show.", "The remaining notes are on the crystal's structure and ground state.", "In its magnetic order, a distortion shifts atoms by up to 0.01 Å, which is averaged out in the structure that is given.", "Without a U, the gap in r²SCAN of a compound with moments on an open d shell can be several times too narrow.", "The ground state leaves out spin–orbit coupling, which is strong on Ru, and can change or remove the moments, and with them the order and any gap."]}, "run_times": {"this_property": ["Our DFT code, r²SCAN single point, 226 runs (spin-polarised): from 2.5 min (64 atoms, 64 k-points) to 13 min (128 atoms, 32 k-points) on 16 vCPUs (AMD EPYC), summing to 27 h.", "phonopy, phonon spectrum and thermal properties from given force constants (32 atoms): 4 s on 4 vCPUs (Intel Xeon).", "phonopy, phonon density of states from given force constants (32 atoms): 2 s on 4 vCPUs (Intel Xeon).", "Together these used 434 vCPU-hours."]}}